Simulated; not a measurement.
{"title": "Selective deposition: binding and first reactions of MoF₆ [molybdenum hexafluoride] on Co(0001), with a full layer of H in fcc hollows", "notation": "A star marks what is bound to the surface.", "series": [{"series": "Selective deposition: MoF₆ [molybdenum hexafluoride] on each surface", "what_changes": "the surface"}, {"series": "Selective deposition: each precursor on Co(0001), with a full layer of H in fcc hollows", "what_changes": "the precursor"}], "method": {"slab": "The slab was cut from the bulk crystal, with 4 atomic layers. The lowest 2 are held at the bulk's places. For this record DFT relaxed all but the 32 held atoms of the slab's 80 (Co₆₄H₁₆), in a periodic cell of 9.85 by 9.85 Å at 120° (0.84 nm²) that is 25 Å high.", "dft": "Plane-wave PAW DFT in our DFT code, with a cutoff of 570 eV (around which the plane waves fade out), a 3×3 mesh of k-points shifted from Γ by 0.5 and 0.5 of a step, Gaussian smearing of 0.2 eV and a dipole correction. Each gas is one molecule in a box, at the same cutoff. Structures were converged on r²SCAN+rVV10's own forces, to 0.03 eV/Å unless a doubt says otherwise, by our optimiser, in which a learned potential only chooses the next point. Each energy is then a single point with a search for lower electronic states, magnetic ones included. That search keeps the slab's magnetic order.", "search_for_poses": "Poses of the whole molecule were proposed by the learned potential PET-MAD-S 1.6.0, the learned potential PET-OMat-S 1.0.0 and another learned potential, from 320 starts and by brief heating. DFT relaxed 6 of the lowest. The bound state is the lowest that stayed whole, of those and of the reactions' own starts, and a lower one may exist.", "search_for_reactions": "The sorts of reaction were chosen by rule, from the molecule's groups and the face's sites. Each was searched with the potential PET-MAD (PET-MAD-S 1.6, learned from r²SCAN without spin), with D3(BJ) added, from many docked starts at a few sites of each kind and from the lowest poses, by climbing from half-made bonds and by driving them. DFT followed the likeliest paths of the likeliest sorts, going by their tops and by how firmly their products are held. A product is its own path's, and a lower one may lie at another site. No barrier was searched for between the gas, the bound state and a path's own start. A lower path, or another reaction altogether, may exist.", "warnings": "The optimiser's points go through the program's interface for dynamics, which can warn of a trajectory's energy whenever the search jumps to an unrelated structure. A real change of electronic state at a given structure shows against its single point, and is then listed as a doubt.", "states": "All of these are r²SCAN+rVV10's, unless a key names another method. An atom's number is its place in the cell, and a bonded neighbour is any atom within about 1.3 times the sum of the covalent radii, which at a saddle can be a mere contact. An imaginary wavenumber is from DFT's curvature along a direction that the optimiser's model gave, so its size is a lower limit. Atoms' moments are Hirshfeld's. Where a molecule has no bound empty level, its LUMO is a state of its box. A d band's centre is taken from 10 eV below the Fermi level to 5 eV above. The dipole is the whole cell's, and is positive where its positive end is on top. Positions are those of the molecule and the atoms that hold it, with the vacuum along +z."}, "known_errors": ["This method's transition states missed our check against measurements: r²SCAN+rVV10 put 18 of 19, mostly of small molecules on silicon and metals, lower against the gas than experiments do, and was off by 0.38 eV on average (76% of their mean size, or 3.7 decades in a rate at 250 °C), and rev-vdW-DF2 by 0.30 eV (59%). A second check judged r²SCAN+rVV10's mean errors by pass marks that we fixed beforehand. Its measurements are mostly of small molecules, and its desorptions mostly of weakly bound ones, near 200 K. The 55 free-energy barriers to desorption from metals were 22% off, mostly too high, which passes, but is no better than guessing one value for all (rev-vdW-DF2 was 30% off, mostly too low, and misses). Without Au and Ag r²SCAN+rVV10's error is 32%, which would miss. The 31 on bare oxides and graphite were 18% off, which passes (rev-vdW-DF2 was 29% off, and misses). The 20 prefactors of desorption were 1.5 decades off, mostly too high, which only just passes, but is no better than guessing one value for all. The 16 free-energy barriers to a first reaction on metals were 26% off, mostly too low, which misses (rev-vdW-DF2 was 26% off, mostly too low, and misses). The 14 free-energy barriers to a layer's decomposition on metals were 51% off, mostly too high, which misses, and is no better than guessing one value for all (rev-vdW-DF2 was 50% off, and misses). The worst was four times too high, in a perfect layer that left its fragments no free site, and 3 more layers gave no value. The 10 chances that a precursor reacts at a collision were 4.2 decades off, too high in 8, which misses, and is no better than guessing one value for all (rev-vdW-DF2 was 4.0 decades off, too high in 8, and misses). About half of those references are our estimates from the dose that saturates a face, whereas the calculation is for its best site. The 12 chances that H₂ or CH₄ reacts at a collision with a metal were 1.6 decades off, too high in 12, which passes (rev-vdW-DF2 was 1.0 decades off, too high in 10, and passes). The 43 full layers' densities were 27% off, which misses. On metals the outcome was right for 42 of 43 molecules that react on heating, and 18 of 27 that leave whole, which misses. Another 5 of its slowest cases hadn't ended. No rate was checked for a precursor of Mo, Ru or Hf, on a native oxide, or for any precursor on a layer.", "In r²SCAN+rVV10, 39 bound states moved by 0.02 eV on average (1% of the binding), and by 0.2 eV at most. The tops of 34 fastest reactions moved by 0.11 eV (11% of the barrier): four were lower by 0.1 to 0.5 eV, and three were higher, the worst by 0.8 and 1.2 eV. Once a slower reaction's top fell by 0.5 eV, which made it the fastest. Both searches share their potentials and their rules for sites, so they can miss the same path.", "Four cases with cobalt's spin, three of them on its oxide, were repeated in VASP as r²SCAN+rVV10 single points. Of their 14 energies, 12 agree within 0.03 eV (by 1% of their mean size, on average). The other two are 0.4 and 1.1 eV higher in VASP (32% and 24%), which kept another spin in the first, and probably another electronic state in the second. Two repeats on the metal didn't finish.", "Outside the rates, energies are electronic ones, extrapolated to no smearing, with no zero-point, thermal or entropy terms and no spin–orbit coupling. They hold for this slab and coverage, and the slab's size wasn't varied for this case.", "The face is one ideal slab, without steps, defects or impurities other than any that its description names, and it carries one such molecule in each cell.", "These are calculated steps on ideal slabs, and no forecast of whether or where a film grows, even where the methods agree. A rule that we built on such steps called 22 of 50 published cases of selective deposition rightly (44%), where always saying “no selectivity” gets 25."], "doubts": ["A ligand's leaving with one of the face's H wasn't among the sorts that were searched, and its top might be lower.", "Some of these results are doubtful; see the notes after them."], "binding": {"value": {"quantity": "adsorption energy, which is negative where it binds. With its sign turned it's the barrier to desorption, if none lies in the way of adsorption", "eV": {"r²SCAN+rVV10": -0.63, "optB88-vdW": -0.63, "rev-vdW-DF2": -0.49, "RPBE": 0.01}}, "relaxed_poses_above_the_lowest_in_r²SCAN+rVV10_eV": "0.00, 0.01, 0.01, 0.01, 0.01, 0.40. These are the relaxations' own energies, before any search for a lower magnetic state.", "held_by": "its charge, as an ion, with no bond or hydrogen bond, going by distances", "shortest_distances_Å": {"its F to the face's Co": 3.11}, "states": {"the surface alone": {"bonded_neighbours_Å": {"Co52": "H67 1.69, H72 1.70, H71 1.70, 9 Co at 2.44 to 2.47", "Co64": "H68 1.70, H79 1.70, H67 1.70, 9 Co at 2.43 to 2.47"}, "bader_charges_e": {"Co52": 0.28, "Co64": 0.28}, "moments_muB": {"cell": 113.69, "Co52": 1.64, "Co64": 1.64}, "work_function_eV": 4.83, "d_band_centres_from_the_fermi_level_eV": {"Co52": -2.13, "Co64": -2.13}, "cell's_moment_by_method_muB": {"r²SCAN+rVV10": 113.7, "rev-vdW-DF2": 98.8, "optB88-vdW": 98.1, "RPBE": 100.6}, "dipole_e_Å": 0.15}, "the free molecule": {"bonded_neighbours_Å": {"Mo81": "F86 1.83, F87 1.83, F83 1.83, F85 1.83, F84 1.83, F82 1.83", "F83": "Mo81 1.83", "F86": "Mo81 1.83"}, "bader_charges_e": {"Mo81": 3.25, "F83": -0.54, "F86": -0.54}, "homo_lumo_gap_eV": {"r²SCAN+rVV10": 4.87}}, "the bound molecule": {"bonded_neighbours_Å": {"Co52": "H67 1.69, H72 1.69, H71 1.71, 9 Co at 2.43 to 2.47", "Co64": "H68 1.69, H67 1.69, H79 1.70, 9 Co at 2.43 to 2.47", "Mo81": "F87 1.83, F82 1.84, F85 1.84, F84 1.86, F83 1.87, F86 1.87", "F83": "Mo81 1.87", "F86": "Mo81 1.87"}, "bader_charges_e": {"Co52": 0.3, "Co64": 0.3, "Mo81": 3.12, "F83": -0.62, "F86": -0.62, "sum over the atoms from the gas": -0.41}, "moments_muB": {"cell": 113.21, "Co52": 1.65, "Co64": 1.65, "Mo81": -0.31, "F83": -0.01, "F86": -0.01}, "work_function_eV": 6.25, "dipole_e_Å": -0.51}}, "vibrations": {"method": "r²SCAN+rVV10, harmonic, with imaginary wavenumbers written as negative", "moving_atoms": "F6Mo", "zero_point_energy_less_the_reactants_eV": -0.04, "wavenumbers_per_cm": [723, 694, 690, 623, 495, 462, 280, 261, 256, 250, 245, 208, 128, 120, 65, 42, 35, 18, 16, 15, -27]}, "positions_Å": "Co52 2.46 -1.42 12.02; Co64 0.00 -1.42 12.02; Mo81 1.24 -0.70 16.24; F82 2.55 0.07 17.26; F83 -0.07 -1.46 15.14; F84 1.22 0.81 15.15; F85 -0.08 0.04 17.29; F86 2.55 -1.44 15.13; F87 1.25 -2.24 17.24"}, "other_sorts_that_were_searched": [{"sort": "scission of its Mo–F bond", "equation": "MoF₆ → MoF₅* + F*", "outcome": "In DFT its product fell back, with no barrier."}], "rates": {"about": "Rates are by transition-state theory, from each named method's energies on r²SCAN+rVV10's structures, with a value for each temperature. The spread is the range of the methods' logarithms. rev-vdW-DF2 and optB88-vdW are close kin, so their agreement shows little. Gases are ideal, with their translation, rigid rotation, symmetry number and spin. Calculated vibrations are r²SCAN+rVV10's harmonic ones, of the whole molecule and of the surface's light atoms that it engages. A small imaginary one counts as real, and any under 50 cm⁻¹ is raised to that. Every site is taken to cover 0.2 nm², to match the calculated one, to ignore its neighbours and to trap each molecule that strikes it while it's empty. Desorption follows from that by detailed balance. “At once” marks a constant over kT/h, about 10¹³ s⁻¹, where this theory fails and no spread is given. Tunnelling, other conformers and a weakly bound molecule's free gliding are left out, so the spread isn't the whole error. These are single steps on an ideal face, and not rates of growth.", "celsius": [150, 250, 350, 450], "gas_pressure_Pa": 10, "log10_collisions_with_a_site_per_second": [4.2, 4.2, 4.2, 4.1], "the_whole_molecule": {"vibrations": "calculated", "entropy_of_adsorption_J_per_mol_K_at_250_C_and_1_bar": -121, "desorption": {"log10_prefactor_per_second_at_250_C": 14.3, "arrhenius_activation_energy_eV_at_250_C": {"r²SCAN+rVV10": 0.54, "rev-vdW-DF2": 0.39, "optB88-vdW": 0.54}, "log10_rate_constant_per_second": {"r²SCAN+rVV10": [7.9, 9.1, 9.9, 10.5], "rev-vdW-DF2": [9.6, 10.5, 11.1, 11.5], "optB88-vdW": [7.8, 9.1, 9.9, 10.5], "spread": [1.8, 1.4, 1.2, 1.0]}}, "log10_share_of_sites_taken_if_it_did_not_react": {"r²SCAN+rVV10": [-3.6, -4.9, -5.8, -6.4], "rev-vdW-DF2": [-5.3, -6.3, -6.9, -7.4], "optB88-vdW": [-3.6, -4.9, -5.8, -6.4], "spread": [1.7, 1.4, 1.1, 1.0]}}}, "notes_on_the_results": {"doubts": ["The bound molecule is an ion, with a Bader charge of -0.4 e and no bond to the face. Its periodic images repel it, so a lone one would bind more strongly."]}, "run_times": ["placing of the adsorbate's starts, by geometry alone: 4 s on 4 vCPUs (AMD EPYC).", "relaxations with a learned potential, and not DFT, 2 runs (87 atoms): 2 to 27 s each on one shared H100.", "anneals by molecular dynamics, and relaxations with a learned potential, and not DFT (87 atoms): 39 s on one shared H100.", "search for poses with the learned potential PET-MAD-S 1.6.0 and D3 (87 atoms): 1,338 s on 16 vCPUs (AMD EPYC).", "search for poses with the learned potential PET-OMat-S 1.0.0 and D3 (87 atoms): 938 s on 16 vCPUs (AMD EPYC).", "r²SCAN+rVV10 relaxation in our DFT code, with the learned potential PET-OMat choosing the steps, 3 runs (80 atoms): 656 to 948 s each on 16 vCPUs (AMD EPYC, Intel Xeon).", "r²SCAN+rVV10 single point in our DFT code, with a search for lower electronic states, 6 runs (80 to 87 atoms): 539 to 1,301 s each on 16 vCPUs (AMD EPYC, Intel Xeon).", "r²SCAN+rVV10 relaxation of a molecule in our DFT code, with the learned potential PET-MAD choosing the steps (7 atoms): 32 s on 8 vCPUs (AMD EPYC).", "r²SCAN+rVV10 single point of a molecule in our DFT code, with a search for lower electronic states (7 atoms): 32 s on 8 vCPUs (AMD EPYC).", "r²SCAN+rVV10 relaxation in our DFT code, with the learned potential PET-MAD choosing the steps, 6 runs (87 atoms): 1,368 to 13,816 s each on 16 vCPUs (AMD EPYC, Intel Xeon).", "search for the step's paths with the learned potential PET-MAD and D3(BJ) (87 atoms): 5,154 s on 16 vCPUs (AMD EPYC).", "r²SCAN+rVV10 search for saddles and their ends in our DFT code, with the learned potential PET-MAD choosing the steps (87 atoms): 18,046 s on 32 vCPUs (AMD EPYC).", "r²SCAN+rVV10 force constants by finite differences in our DFT code (87 atoms): 10,881 s on 16 vCPUs (Intel Xeon).", "r²SCAN+rVV10 force constants by finite differences in our DFT code (7 atoms): 161 s on 8 vCPUs (AMD EPYC).", "rev-vdW-DF2 single point in our DFT code, with a search for lower electronic states, 2 runs (80 to 87 atoms): 545 to 977 s each on 16 vCPUs (Intel Xeon).", "optB88-vdW single point in our DFT code, with a search for lower electronic states, 2 runs (80 to 87 atoms): 463 to 536 s each on 16 vCPUs (Intel Xeon).", "RPBE single point in our DFT code, with a search for lower electronic states, 2 runs (80 to 87 atoms): 489 to 643 s each on 16 vCPUs (Intel Xeon).", "rev-vdW-DF2 single point of a molecule in our DFT code, with a search for lower electronic states (7 atoms): 16 s on 8 vCPUs (AMD EPYC).", "optB88-vdW single point of a molecule in our DFT code, with a search for lower electronic states (7 atoms): 19 s on 8 vCPUs (AMD EPYC).", "RPBE single point of a molecule in our DFT code, with a search for lower electronic states (7 atoms): 15 s on 8 vCPUs (AMD EPYC)."]}